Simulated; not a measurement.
{"formula": "Ba2TaNbO6", "space_group": "Fm-3m", "property": "relaxed structure and formation energy", "method": {"name": "r²SCAN", "program": "dft", "known_error": "On oxides and halides in our tests, it missed measured formation enthalpies by 0.07 eV per atom and volumes by 1% on average. Its competing phases and elements may have used any of our builds. Put on one zero, their energies agreed within 0.13 meV per atom in nine of ten, but about one magnetic run in fifty ended in another state."}, "notes": ["A learned potential took the relaxation's first steps, and DFT finished it. No distortion of lower symmetry was looked for, except any that an order of spins or orbitals brings, so the crystal may be unstable against one.", "The values with spin–orbit coupling rest on a further run, with no atom moved and the spins started along c. All the others leave it out.", "The hull is built from a list of measured and predicted phases of these elements, in the same method. Most of those were relaxed by a learned potential and then loosely by DFT, which in a few left the potential's cell as it was.", "In our tests the cohesive energies of 22 transition metals missed by 0.4 eV per atom on average, and a compound carries its elements' errors in proportion.", "The states at the Fermi level are averaged over about 0.1 eV.", "The formation energy is relative to bcc Ba, bcc Ta, bcc Nb and O₂ molecules.", "Our list of phases has no other structure of this formula, so none was compared.", "Without a U, r²SCAN can turn an insulating oxide or halide with moments into a metal.", "r²SCAN can give a metal moments that are too large, or that the real one lacks, and can choose the wrong order."], "caution": "Some of these results are doubtful; see the notes after them.", "structure": {"cell": {"a": 8.198}, "sites": [["Ba", "8c", 0.25, 0.25, 0.25], ["Ta", "4a", 0, 0, 0], ["Nb", "4b", 0.5, 0.5, 0.5], ["O", "24e", 0.2474, 0, 0]], "relaxed_in": "r²SCAN", "before_relaxation": {"source": "a calculated one from the Alexandria database", "space_group": "Fm-3m", "cell": {"a": 8.289}, "sites": [["Ba", "8c", 0.25, 0.25, 0.25], ["Ta", "4a", 0, 0, 0], ["Nb", "4b", 0.5, 0.5, 0.5], ["O", "24e", 0.2468, 0, 0]]}}, "values": {"formation_energy_eV_per_atom": -3.14, "energy_above_hull_meV_per_atom": 18, "cohesive_energy_eV_per_atom": 6.69, "band_gap_eV": 0.0, "states_at_fermi_level_per_eV_per_atom": 0.29, "unenhanced_sommerfeld_coefficient_mJ_per_K2_per_mol_of_atoms": 0.68, "density_g_per_cm3": 7.77, "volume_Å3_per_atom": 13.77, "magnetic_order": "antiferromagnetic", "kind_of_order_is_decided_in_this_method": false, "net_moment_μB_per_formula_unit": 0.0, "formation_energy_with_spin_orbit_eV_per_atom": -3.139, "band_gap_with_spin_orbit_eV": 0.0, "states_at_fermi_level_with_spin_orbit_per_eV_per_atom": 0.28, "dimensions_of_bonding": 3, "is_polar": false, "nearest_neighbours_Å": {"Ta–O": 2.03, "Nb–O": 2.07, "Ba–O": 2.9}, "neighbours": {"Ba": "12 O at 2.90 Å [BaO₁₂ cuboctahedron]", "Ta": "6 O at 2.03 Å [TaO₆ octahedron]", "Nb": "6 O at 2.07 Å [NbO₆ octahedron]", "O": "1 Ta at 2.03 Å, 1 Nb at 2.07 Å (Ta–O–Nb 180°) and 4 Ba at 2.90 Å"}, "shortest_distances_of_other_pairs_Å": {"Ba–Ta": 3.55, "Ba–Nb": 3.55}, "lowest_mixture_of_other_formulas": [{"formula": "Ba5Ta4O15", "space_group": "P-3m1", "share_of_atoms": 0.6, "formation_energy_eV_per_atom": -3.315, "structure_is_from": "the Materials Project"}, {"formula": "BaNbO3", "space_group": "Pm-3m", "share_of_atoms": 0.375, "formation_energy_eV_per_atom": -3.116, "structure_is_from": "the Materials Project"}, {"formula": "Nb", "share_of_atoms": 0.025}], "energy_above_that_mixture_meV_per_atom": 18}, "notes_on_the_results": {"notes": ["Through its 12 O, Ba shares faces with 6 Ba, 4 Ta and 4 Nb, and corners with 12 Ba. Through its 6 O, Ta shares faces with 8 Ba, and corners with 6 Nb. Through its 6 O, Nb shares faces with 8 Ba, and corners with 6 Ta.", "The magnetic order is undecided, since the lowest states are too close to rank with confidence.", "Its electrons could fill whole bands, but these overlap the next by at least 1.59 eV."]}, "run_times": {"relaxation_and_ground_state": ["The learned potential PET-MAD, first guess at the structure, which DFT may not use (10 atoms): 15 s on 4 vCPUs (Intel Xeon).", "r²SCAN single point, 13 runs: from 7 s (10 atoms, 6×6×6 k-mesh, light settings) to 29 s (20 atoms, 108 k-points, spin-polarised, light settings) on 4 vCPUs (AMD EPYC), summing to 3.7 min.", "r²SCAN single point, 2 runs (20 atoms, 432 k-points, spin-polarised): 17 to 24 s each on 16 vCPUs (AMD EPYC).", "r²SCAN relaxation (10 atoms, 7×7×7 k-mesh, 4 steps): 13 s on 4 vCPUs (AMD EPYC).", "r²SCAN relaxation, 2 runs (20 atoms, spin-polarised, 4 steps): 13 s (150 k-points) and 33 s (432 k-points) on 16 vCPUs (AMD EPYC).", "r²SCAN single point with band energies (20 atoms, 432 k-points, bands at 97 k-points, spin-polarised): 37 s on 16 vCPUs (AMD EPYC).", "r²SCAN single point with density of states (20 atoms, 64 k-points, 512-point k-mesh for the density of states, spin-polarised): 19 s on 16 vCPUs (AMD EPYC).", "r²SCAN+SOC single point with density of states (20 atoms, 64 k-points, 512-point k-mesh for the density of states): 45 s on 16 vCPUs (AMD EPYC).", "Together these used 67 vCPU-minutes."]}}